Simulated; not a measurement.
{"formula": "Y2FeRu3", "space_group": "R-3m", "property": "magnetic ground state among collinear orders", "method": {"name": "r²SCAN", "program": "dft", "known_error": "On metals of V to Ni other than oxides and halides in our tests, it told rightly whether a magnet has a net moment or is an antiferromagnet in 82 of 96, made strong magnets' net moments 14% too large on average, and gave moments to 13 of 22 that have no magnetic order. Its competing phases and elements may have used one too. Put on one zero, their energies agreed within 0.13 meV per atom in nine of ten, but about one magnetic run in fifty ended in another state."}, "notes": ["The moments are spins alone, and a site's is that within a sphere whose radius is about 0.4 of its atom's shortest bond.", "Moments that are too large can reverse the polarisation's sign, as they do in iron.", "In our tests r²SCAN made most magnetic metals' net moments too large, a few by over half. A weak moment can be several times too large, and even a large one may not be real."], "caution": "Some of these results are doubtful; see the notes after them.", "structure": {"cell": {"a": 5.368, "c": 12.565}, "sites": [["Y", "6c", 0, 0, 0.3752], ["Fe", "3a", 0, 0, 0], ["Ru", "9d", 0.5, 0, 0.5]], "relaxed_in": "r²SCAN", "starting_structure": "a calculated one from the Alexandria database"}, "values": {"magnetic_order": "ferromagnetic", "kind_of_order_is_decided_in_this_method": true, "net_moment_μB_per_formula_unit": 2.03, "magnetisation_T": 0.23, "site_moments_μB": {"Y": -0.1, "Fe": 2.86, "Ru": -0.08}, "spin_polarisation_at_fermi_level_percent": -35, "list_of_orders": [{"order": "parallel spins", "energy_meV_per_magnetic_atom": 0}, {"order": "spins opposed in 1/6 of the Fe–Fe pairs at 5.21 Å", "energy_meV_per_magnetic_atom": 35}, {"order": "spins opposed in 1/3 of the Fe–Fe pairs at 5.21 Å", "energy_meV_per_magnetic_atom": 73}, {"order": "spins opposed in 2/3 of the Fe–Fe pairs at 5.21 Å", "energy_meV_per_magnetic_atom": 132}, {"order": "spins opposed in all of the Fe–Fe pairs at 5.21 Å", "energy_meV_per_magnetic_atom": 217}]}, "ground_state": {"method": "r²SCAN", "program": "dft", "energy_above_hull_meV_per_atom": 0}, "notes_on_the_results": {"notes": ["By their coarse meshes of k-points, the list's energies can be several meV off.", "The polarisation is averaged over about 0.1 eV, and is negative since it favours the minority spin.", "This is the lowest state found from six collinear starts. The list's distances and energies, per Fe, are from rougher runs with fewer k-points, on the structure relaxed from parallel spins. With the two compared states relaxed and with the full k-points, the best other state of short period (spins opposed in 1/3 of the pairs at 5.21 Å) lies 70 meV per Fe higher. An order that turns over less often, as with two layers up and two down, or unevenly, as with one spin in four, lies closer to parallel spins, at +39 meV per Fe with the full k-points, but isn't counted as the best other state. The list leaves out the state without moments, which lies at +1072."]}}